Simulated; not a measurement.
{"formula": "Y2AgBiO6", "space_group": "R3", "property": "relaxed structure and formation energy", "method": {"name": "r²SCAN", "program": "dft", "known_error": "On oxides and halides in our tests, it missed measured formation enthalpies by 0.07 eV per atom and volumes by 1% on average. Its competing phases and elements may have used one too. Put on one zero, their energies agreed within 0.13 meV per atom in nine of ten, but about one magnetic run in fifty ended in another state."}, "notes": ["A learned potential took the relaxation's first steps, and DFT finished it. No distortion of lower symmetry was looked for, except any that an order of spins or orbitals brings, so the crystal may be unstable against one.", "The values with spin–orbit coupling rest on a further run, with no atom moved. All the others leave it out. In our tests on four compounds of Pb, formation energies lay 0.12 eV per atom below measured enthalpies on average without the coupling, and 0.03 below with it.", "The hull is built from a list of measured and predicted phases of these elements, in the same method. Most of those were relaxed by a learned potential and then loosely by DFT, which in a few left the potential's cell as it was.", "In our tests the cohesive energies of 22 transition metals missed by 0.4 eV per atom on average, and a compound carries its elements' errors in proportion.", "Without spin–orbit coupling, which lowers free atoms of Tl, Pb, Bi and Po, the cohesive energy is too high.", "A label such as Y1 counts that element's sites, in the structure's order.", "The formation energy is relative to fcc Ag, hcp Y (ferromagnetic in r²SCAN, unlike the real metal; the moments lower that metal by about 40 meV per Y atom), rhombohedral Bi and O₂ molecules.", "Our list of phases has no other structure of this formula, so none was compared.", "r²SCAN puts Cu's and Ag's filled d levels too high, so such a compound's gap is typically 0.8 to 1.5 eV too narrow, and can close."], "structure": {"cell": {"a": 5.77, "c": 15.397}, "sites": [["Ag", "3a", 0, 0, 0], ["Y", "3a", 0, 0, 0.2387], ["Y", "3a", 0, 0, 0.7481], ["Bi", "3a", 0, 0, 0.5428], ["O", "9b", 0.0186, 0.3372, 0.1476], ["O", "9b", 0.076, 0.7011, 0.3039]], "relaxed_in": "r²SCAN", "before_relaxation": {"source": "a calculated one from the Alexandria database", "space_group": "R3", "cell": {"a": 5.832, "c": 15.686}, "sites": [["Ag", "3a", 0, 0, 0], ["Y", "3a", 0, 0, 0.2418], ["Y", "3a", 0, 0, 0.7517], ["Bi", "3a", 0, 0, 0.5473], ["O", "9b", 0.0143, 0.3346, 0.1522], ["O", "9b", 0.0762, 0.7037, 0.3087]]}}, "values": {"formation_energy_eV_per_atom": -2.254, "energy_above_hull_meV_per_atom": 82, "cohesive_energy_eV_per_atom": 5.3, "band_gap_eV": 1.05, "gap_is_direct": false, "least_direct_gap_eV": 1.18, "density_g_per_cm3": 6.63, "volume_Å3_per_atom": 14.8, "magnetic_order": "none", "formation_energy_with_spin_orbit_eV_per_atom": -2.208, "band_gap_with_spin_orbit_eV": 1.03, "least_direct_gap_with_spin_orbit_eV": 1.1, "dimensions_of_bonding": 3, "is_polar": true, "nearest_neighbours_Å": {"Bi–O": 2.09, "Y–O": 2.22, "Ag–O": 2.3}, "neighbours": {"Ag": "6 O (3 at 2.30 and 3 at 2.96 Å) [6 more O at 3.50 to 3.56 Å]", "Y1": "6 O (3 at 2.22 and 3 at 2.36 Å) [YO₆ octahedron, angles 77 to 101°]", "Y2": "6 O (3 at 2.26 and 3 at 2.34 Å) [YO₆ octahedron, angles 72 to 101°]", "Bi": "6 O (3 at 2.09 and 3 at 2.16 Å) [BiO₆ octahedron, angles 80 to 101°]", "O1": "1 Bi at 2.09 Å, 2 Y at 2.26 and 2.36 Å and 1 Ag at 2.96 Å", "O2": "1 Bi at 2.16 Å, 2 Y at 2.22 and 2.34 Å and 1 Ag at 2.30 Å"}, "shortest_distances_of_other_pairs_Å": {"Y–Bi": 3.16, "Ag–Y": 3.56, "Ag–Bi": 3.84}, "lowest_mixture_of_other_formulas": [{"formula": "Y3BiO7", "space_group": "P-1", "share_of_atoms": 0.733, "formation_energy_eV_per_atom": -2.997, "structure_is_by_analogy": true}, {"formula": "Ag2BiO3", "space_group": "Pnn2", "share_of_atoms": 0.2, "formation_energy_eV_per_atom": -0.641, "structure_is_from": "the Materials Project"}, {"formula": "AgO", "space_group": "P2_1/c", "share_of_atoms": 0.067, "formation_energy_eV_per_atom": -0.156, "structure_is_from": "the Materials Project"}], "energy_above_that_mixture_meV_per_atom": 82}, "notes_on_the_results": {"notes": ["Through its 6 O, Ag shares a face with 1 Y, edges with 3 Y, and corners with 3 Y and 6 Bi. Through its 6 O, Y1 shares a face with 1 Ag, edges with 3 Bi, and corners with 3 Ag and 6 Y (Y–O–Y 126 to 141°). Through its 6 O, Y2 shares a face with 1 Bi, edges with 3 Ag, and corners with 6 Y (Y–O–Y 126 to 141°) and 3 Bi. Through its 6 O, Bi shares a face with 1 Y, edges with 3 Y, and corners with 6 Ag and 3 Y.", "No moments survive from a start with parallel spins.", "The band gap is indirect, from the zone-boundary point k = (0.5, 0, 0.5) to Γ. The least direct gap lies at Γ. Here k is in the reciprocal axes of the conventional cell."]}, "run_times": {"relaxation_and_ground_state": ["The learned potential PET-MAD, first guess at the structure, which DFT may not use (10 atoms): 15 s on 4 vCPUs (AMD EPYC).", "r²SCAN single point, 3 runs (10 atoms): from 8 s (50 k-points) to 22 s (320 k-points) on 4 vCPUs (AMD EPYC), summing to 42 s.", "r²SCAN relaxation (10 atoms, 4×4×4 k-mesh, 7 steps): 17 s on 4 vCPUs (AMD EPYC).", "r²SCAN single point with band energies, 3 runs (10 atoms, 4×4×4 k-mesh): from 10 s (bands at 15 k-points) to 22 s (bands at 81 k-points) on 4 vCPUs, summing to 44 s.", "r²SCAN+SOC single point with band energies (10 atoms, 50 k-points, bands at 10 k-points): 18 s on 4 vCPUs (AMD EPYC).", "Together these used 9.1 vCPU-minutes."]}}